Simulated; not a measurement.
{"formula": "TlNbO4", "space_group": "P2/c", "property": "spin–orbit splittings at the band edges", "method": {"name": "r²SCAN with spin–orbit coupling", "program": "dft", "known_error": "In our tests on 11 semiconductors with no atom heavier than tellurium, r²SCAN's split-off energies were typically 5% under the measured ones (in Carrier and Wei, arXiv:cond-mat/0403409), while its gaps are usually too narrow, and its spin splittings have had only one test against measurement (Sakano et al., arXiv:1205.3005)."}, "notes": ["The bands, and so the gap, were made self-consistent with spin–orbit coupling, with no atom moved.", "The crystal has an inversion, which with time reversal keeps every level twofold, so no band's spins are split.", "Coordinates of k are in the reciprocal axes of the conventional cell.", "The remaining notes are on the crystal's structure and ground state.", "The gap in r²SCAN is typically 20 to 30% too narrow, by our tests."], "structure": {"cell": {"a": 4.999, "b": 5.9, "c": 5.222, "beta": 91.75}, "sites": [["Tl", "2e", 0, 0.1944, 0.25], ["Nb", "2f", 0.5, 0.6789, 0.25], ["O", "4g", 0.2468, 0.1205, 0.6049], ["O", "4g", 0.2915, 0.4041, 0.0533]], "relaxed_in": "r²SCAN", "starting_structure": "a calculated one, made by putting other elements into a structure from the Materials Project or the Crystallography Open Database and relaxing it with the learned potential PET-OMat"}, "values": {"r²SCAN_gap_without_the_coupling_eV": 2.62, "r²SCAN_gap_with_the_coupling_eV": 2.62, "valence_top_at": "near k = (0.04, 0.23, 0.27)", "conduction_bottom_at": "near k = (0.17, 0, −0.5)", "valence_spin_splitting_meV": 0, "valence_spin_splitting_coefficient_α_eV_Å": 0, "conduction_spin_splitting_meV": 0, "conduction_spin_splitting_coefficient_α_eV_Å": 0}, "ground_state": {"method": "r²SCAN", "program": "dft", "energy_above_hull_meV_per_atom": 0, "magnetic_order": "none"}, "notes_on_the_results": {"notes": ["Without the coupling, neither edge is a threefold level that lies clear of the other bands, so no split-off energy is given."]}, "run_times": {"this_property": ["r²SCAN+SOC single point with band energies (12 atoms, 60 k-points, with a search for the band edges over many further k-points): 12 s on 16 vCPUs (Intel Xeon)."]}}